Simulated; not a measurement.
{"formula": "K2TlCeSe4", "space_group": "P2/m", "property": "Bader charges", "method": {"name": "r²SCAN+rVV10, with Bader's analysis of the density", "program": "our DFT code", "known_error": "In our tests on over 100 crystals, our DFT code's and VASP's mean charges of an element differed by 0.01 e in the median, and by about 0.3 e at most, in perchlorates, where our DFT code's match a calculation with all the electrons."}, "notes": ["Sites are numbered by element in the order of the structure's list, and are given only where an element's atoms differ by 0.05 e or more.", "A Bader charge is not an oxidation state: in a salt it's usually smaller, and in an alloy it also counts how the atoms share the space.", "Our own script averages the atoms' charges, and gives any maximum of the density on a bond between two like atoms of a non-metal or metalloid to those atoms.", "Electrons between the atoms, as in an electride, count as an atom's unless the density has a maximum there.", "The values leave out spin–orbit coupling.", "The remaining notes are on the crystal's structure and ground state.", "r²SCAN leaves the 4f electron of trivalent Ce at the Fermi level, which can make an insulator a metal. A partly filled 4f shell has several states in r²SCAN, and a calculation can end in one that is up to 0.1 eV per atom above the lowest.", "r²SCAN+rVV10 can give a metal moments that are too large, or that the real one lacks, and can choose the wrong order."], "caution": "The crystal's structure or ground state is in some doubt; see the notes after the results.", "values": {"mean_charges_e": {"K": 0.8, "Tl": 0.79, "Ce": 1.86, "Se": -1.06}, "charges_of_unlike_sites_e": {"Se1": -0.96, "Se2": -1.17}, "mean_basin_volumes_Å3": {"K": 21.6, "Tl": 23.4, "Ce": 20.6, "Se": 37.9}}, "structure": {"cell": {"a": 7.395, "b": 4.244, "c": 8.037, "beta": 108.67}, "sites": [["K", "1a", 0, 0, 0], ["K", "1e", 0.5, 0.5, 0], ["Tl", "1f", 0, 0.5, 0.5], ["Ce", "1g", 0.5, 0, 0.5], ["Se", "2m", 0.2328, 0, 0.7079], ["Se", "2n", 0.2685, 0.5, 0.2834]], "relaxed_in": "r²SCAN+rVV10", "starting_structure": "a calculated one from the Alexandria database"}, "ground_state": {"method": "r²SCAN+rVV10", "program": "our DFT code", "energy_above_hull_meV_per_atom": 61, "magnetic_order": "ferromagnetic", "kind_of_order_is_decided_in_this_method": false}, "notes_on_the_results": {"notes": ["The remaining notes are on the crystal's structure and ground state.", "The magnetic order is undecided, since the lowest states are too close to rank with confidence."]}, "run_times": {"this_property": ["Our DFT code, r²SCAN+rVV10 single point with Bader charges (8 atoms, 384 k-points, spin-polarised): 3.4 min on 16 vCPUs (Intel Xeon)."]}}